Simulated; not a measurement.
{"formula": "Sr3NiRhO6", "space_group": "R-3c", "property": "relaxed structure and formation energy", "method": {"name": "r²SCAN", "program": "dft", "known_error": "On oxides and halides in our tests, it missed measured formation enthalpies by 0.07 eV per atom and volumes by 1% on average. Its competing phases and elements may have used any of our builds. Put on one zero, their energies agreed within 0.13 meV per atom in nine of ten, but about one magnetic run in fifty ended in another state."}, "notes": ["A learned potential took the relaxation's first steps, and DFT finished it. No distortion of lower symmetry was looked for, except any that an order of spins or orbitals brings, so the crystal may be unstable against one.", "The hull is built from a list of measured and predicted phases of these elements, in the same method. Most of those were relaxed by a learned potential and then loosely by DFT, which in a few left the potential's cell as it was.", "In our tests the cohesive energies of 22 transition metals missed by 0.4 eV per atom on average, and a compound carries its elements' errors in proportion.", "The states at the Fermi level are averaged over about 0.1 eV.", "Our list of phases has no other structure of this formula, so none was compared.", "Without a U, r²SCAN can turn an insulating oxide or halide with moments into a metal.", "The calculation leaves out spin–orbit coupling, which is strong on Rh, and can change or remove the moments, and with them the order and any gap.", "r²SCAN can give a metal moments that are too large, or that the real one lacks, and can choose the wrong order."], "caution": "Some of these results are doubtful; see the notes after them.", "values": {"formation_energy_eV_per_atom": -2.173, "energy_above_hull_meV_per_atom": 0, "cohesive_energy_eV_per_atom": 5.13, "band_gap_eV": 0.0, "states_at_fermi_level_per_eV_per_atom": 0.32, "unenhanced_sommerfeld_coefficient_mJ_per_K2_per_mol_of_atoms": 0.75, "density_g_per_cm3": 5.92, "volume_Å3_per_atom": 13.26, "magnetic_order": "ferrimagnetic", "kind_of_order_is_decided_in_this_method": false, "net_moment_μB_per_formula_unit": 1.0, "dimensions_of_bonding": 3, "is_polar": false, "nearest_neighbours_Å": {"Rh–O": 2.0, "Ni–O": 2.15, "Sr–O": 2.48}, "neighbours": {"Sr": "8 O at 2.48 to 2.73 Å", "Ni": "6 O at 2.15 Å [distorted NiO₆ trigonal prism]", "Rh": "6 O at 2.00 Å [RhO₆ octahedron, angles 84 to 96°]", "O": "1 Rh at 2.00 Å, 1 Ni at 2.15 Å (Rh–O–Ni 83°) and 4 Sr at 2.48 to 2.73 Å"}, "shortest_distances_of_other_pairs_Å": {"Ni–Rh": 2.76, "Sr–Rh": 3.18, "Sr–Ni": 3.51, "Sr–Sr": 3.56}, "lowest_mixture_of_other_formulas": [{"formula": "Sr4RhO6", "space_group": "R-3c", "share_of_atoms": 0.5, "formation_energy_eV_per_atom": -2.512, "structure_is_from": "the Materials Project"}, {"formula": "Sr2RhO4", "space_group": "I4_1/acd", "share_of_atoms": 0.318, "formation_energy_eV_per_atom": -2.217, "structure_is_from": "the Materials Project"}, {"formula": "NiO", "space_group": "Fm-3m", "share_of_atoms": 0.182, "formation_energy_eV_per_atom": -1.167, "structure_is_from": "the Materials Project"}], "energy_above_that_mixture_meV_per_atom": 0}, "structure": {"cell": {"a": 9.572, "c": 11.031}, "sites": [["Sr", "18e", 0.3664, 0, 0.25], ["Ni", "6a", 0, 0, 0.25], ["Rh", "6b", 0, 0, 0], ["O", "36f", 0.0257, 0.1732, 0.385]], "relaxed_in": "r²SCAN", "before_relaxation": {"source": "a calculated one from the Materials Project", "space_group": "R-3c", "cell": {"a": 9.687, "c": 11.196}, "sites": [["Sr", "18e", 0.3651, 0, 0.25], ["Ni", "6a", 0, 0, 0.25], ["Rh", "6b", 0, 0, 0], ["O", "36f", 0.0246, 0.1743, 0.386]]}}, "measured": ["The measured Néel temperature is about 50 K, by muon spin rotation, on a polycrystal (Jain et al., arXiv:2411.12088, 2024).", "The measured direction of the moments is along c, at 5 K, by neutron diffraction, on a powder (Jain et al., arXiv:2411.12088, 2024)."], "notes_on_the_results": {"notes": ["Through its 8 O, Sr shares faces with 4 Sr and 2 Rh, edges with 4 Sr and 3 Ni, and corners with 4 Sr, 2 Ni and 2 Rh. Through its 6 O, Ni shares faces with 2 Rh, edges with 9 Sr, and corners with 6 Sr. Through its 6 O, Rh shares faces with 6 Sr and 2 Ni, and corners with 6 Sr.", "The formation energy is relative to fcc Sr (ferromagnetic in r²SCAN, unlike the real metal; the moments lower that metal by about 8 meV per Sr atom), ferromagnetic fcc Ni, fcc Rh and O₂ molecules.", "The relaxed crystal is itself among the listed phases, one from the Materials Project, and the Materials Project or the COD lists a sample in its space group.", "The magnetic order is undecided, since the lowest states are too close to rank with confidence.", "Its Fermi level lies about 0.3 eV below a gap of about 1.5 eV, with 2 holes between them for every 22 atoms."]}, "run_times": {"relaxation_and_ground_state": ["The learned potential PET-OMat, first guess at the structure, which DFT may not use (22 atoms): 7 s on 4 vCPUs (Intel Xeon).", "r²SCAN single point, 4 runs (22 atoms): from 11 s (108 k-points, light settings) to 21 s (80 k-points, spin-polarised, light settings) on 4 vCPUs (AMD EPYC), summing to 67 s.", "r²SCAN single point, 18 runs (spin-polarised): from 8 s (22 atoms, 108 k-points, light settings) to 6.0 min (44 atoms, 250 k-points) on 16 vCPUs (AMD EPYC), summing to 15 min.", "r²SCAN relaxation, 6 runs (spin-polarised): from 19 s (22 atoms, 128 k-points, 2 steps) to 3.0 min (44 atoms, 45 k-points, 8 steps) on 16 vCPUs (AMD EPYC), summing to 7.2 min.", "r²SCAN single point, 2 runs (22 atoms, spin-polarised): 28 s (108 k-points, light settings) and 3.1 min (500 k-points) on 16 vCPUs (AMD EPYC).", "r²SCAN relaxation (22 atoms, 128 k-points, spin-polarised, 5 steps): 4.6 min on 16 vCPUs (AMD EPYC).", "r²SCAN single point with band energies, 2 runs (22 atoms, 500 k-points, spin-polarised): 39 s (bands at 36 k-points) and 45 s (bands at 100 k-points) on 16 vCPUs (AMD EPYC).", "Together these used 8.5 vCPU-hours."]}}